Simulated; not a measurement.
{"formula": "SiC", "space_group": "F-43m", "property": "point defect", "of": {"defect": "W on C's site"}, "method": {"name": "r²SCAN supercell at one k-point, searched from several starting structures in PBEsol, corrected for its size, and set against HSE06's band edges, with the energies of the states that are stable or nearly so from a larger supercell of 144 atoms", "program": "VASP 6.6.1, with our DFT code for the band edges and the permittivity, and pydefect 0.10.1 for the correction", "known_error": "Twenty-nine levels of Ti to Cu, nearly all in tetrahedral semiconductors, were 0.2 eV from measured ones on average, but both in gaps of over 3.5 eV were 0.8 too high; formation energies were 0.5 eV off for Schottky and Frenkel pairs, nearly all in halides, and a like calculation of neutral oxygen vacancies was 0.8 eV off; those tests had no larger supercell and no 4d or 5d guest."}, "notes": ["Where W has a partly filled d or f shell, its levels are less sure, since r²SCAN misplaces such a shell.", "Spin–orbit coupling is left out, though it is strong in the 5d shell of W, so any level or spin that involves that shell is less sure.", "The remaining notes are on the crystal's structure and ground state.", "The gap in r²SCAN is typically 20 to 30% too narrow, by our tests."], "caution": "Some of these results are doubtful; see the notes after them.", "values": {"host_band_gap_eV": 2.23, "stable_charges": [2, 1, 0], "further_charges_may_be_stable": true, "transition_levels": [{"charges": "+2/+1", "above_valence_band_eV": 1.23, "below_conduction_band_eV": 1.0, "kind": "electron localised at the defect"}, {"charges": "+1/0", "above_valence_band_eV": null, "below_conduction_band_eV": null}], "formation_energy_with_fermi_level_at_valence_band_top_eV": {"+3": 5.91, "+2": 5.88, "+1": 7.11, "0": null}, "formation_energy_with_fermi_level_in_mid_gap_eV": 8.11, "growth_for_these_energies": {"favours_the_defect": "most", "chemical_potentials_from_elements_at_0_K_eV": {"W": -0.15, "C": -0.21}, "in_equilibrium_with": ["solid WC from the Materials Project", "solid WSi₂ from the Materials Project"]}, "unpaired_electrons": {"+2": 0, "+1": 1}, "capture_of_a_carrier": {"charge_before": 1, "captures": "hole", "zero_phonon_line_eV": 1.23, "relaxation_energy_eV": 0.34, "mean_phonon_energy_meV": 65, "huang_rhys_factor": null, "classical_barrier_to_nonradiative_capture_eV": 0.58, "emission_peak_if_radiative_eV": 0.89, "emission_width_at_300_K_eV": 0.38}}, "structure": {"cell": {"a": 4.356}, "sites": [["Si", "4a", 0, 0, 0], ["C", "4c", 0.25, 0.25, 0.25]], "relaxed_in": "r²SCAN", "starting_structure": "a measured one from the Crystallography Open Database"}, "ground_state": {"method": "r²SCAN", "program": "our DFT code", "energy_above_hull_meV_per_atom": 0, "magnetic_order": "none"}, "notes_on_the_results": {"notes": ["Charges from +3 to −2 were calculated, in a supercell of 72 atoms whose images lie 9.7 Å apart. There, at one mean-value k-point, away from Γ, VASP relaxed 22 defect structures with PBEsol, and then, with r²SCAN, the best at each charge that the defect held. A relaxation stops, often at its first step in the second functional, once it is predicted to gain under 4 meV more in the first or 8 meV in the second, and that gain is counted. One that runs out of steps may have up to 50 meV left. The size correction (after Kumagai and Oba) uses a static permittivity of 9.8.", "Aligned by the mean electrostatic potential, HSE06's valence-band top lies 0.50 eV below r²SCAN's, and its conduction-band bottom 0.01 eV above r²SCAN's, whose gap is 1.72 eV with the supercell's settings. Unless it is said below, a deep level stays put while those edges move, so its depth changes by that edge's shift.", "With r²SCAN, VASP also relaxed the states that are stable or nearly so in a larger supercell, of 144 atoms whose images lie 12.7 Å apart, and corrected them likewise. That changed their energies by +0.02 eV at +3, +0.01 eV at +2, +0.04 eV at +1, +0.07 eV at +1 with the electron trapped, +0.04 eV at +1 with the electron trapped in another way and +0.06 eV at 0. The results include those changes, while the structures, the relaxation that follows a capture and any other state's energy are the first cell's. Counting from the valence-band top, the first cell alone gave (+2/+1) at 1.17 eV; (+1/0) not settled.", "At the level (+2/+1) the electron is localised on a single W (one with 7 Si neighbours). Its energy is taken from the orbital that it fills, in the distorted cell with that orbital empty, since r²SCAN would spread it out, and moves with the conduction-band bottom from r²SCAN to HSE06. The level (+1/0) isn't given: a further electron may well be held like the one before it, but this method can't show how deeply. It isn't known whether the defect can turn negative.", "At a charge of +2, it has 4 Si at 2.27 to 2.67 Å and 3 C at 2.37 Å, where C had 4 Si at 1.89 Å, and lies 0.9 Å off the site. At a charge of +1 the defect has the localised electron. 64% of its orbital is on one W. The W's 7 bonds to Si, of 2.27 to 2.90 Å, change by between −0.42 and +1.40 Å. The W moves 1.58 Å relative to those neighbours. Another bond of 1.82 Å, between one C and one Si, lengthens by 0.16 Å.", "At a charge of +1 the defect can capture a hole from the valence-band top, which frees 1.23 eV. The atoms then move, by 21.2 amu^½ Å in mass-weighted distance, and give 0.34 eV to phonons, so the emission peaks at 0.89 eV. Of that relaxation, 0.12 eV is the correction for the cell's size, mostly for the ions' polarisation beyond it. The motion and its forces are only those within the cell. By the forces that set off that motion, the phonons' mean energy is 65 meV, and so the Huang–Rhys factor is 5.3. That makes the band 0.35 eV wide at half its height in the cold, and 0.38 eV at 300 K. The two states' parabolas cross 0.58 eV up, which is the classical barrier to capture without light. Any error in HSE06's gap passes into these energies. Stiff modes rule the phonons' mean energy, and far softer ones the atoms' motion, so that Huang–Rhys factor can't be trusted. This isn't the light of a transition within W's own d or f shells, which wasn't calculated. In our tests in GaN, this method's emission peaks were 0.15 to 0.9 eV too low.", "These further numbers aren't settled. By r²SCAN's own states, at +3, +2, +1, 0, −1 and −2, without the trapped one, (+1/0) lies 0.22 eV below the conduction-band bottom.", "These numbers aren't settled, and are only for information. With the Fermi level at the valence-band top, the formation energy came out at 9.29 eV or less at a charge of 0. A bound isn't a run's energy, but that of the next charge with a weakly bound carrier added.", "With the Fermi level at the valence-band top, the formation energy is 12.01 eV at a charge of −1 and 15.18 eV at −2. By these runs those charges are never stable, and in a larger cell the defect may not keep them.", "The supercell's shape and volume were held, and the strain around this W reaches its images, so the formation energies may be too high or too low.", "The size correction reaches 2.1 eV in the first supercell, so the energy at a charge of +3 is less sure. Each charge's spin was chosen at a k-point that splits degenerate levels, and in PBEsol unless another came close there, so a higher one may be the true one. Only the nearest neighbours are listed, so longer bonds may be left out.", "The functionals r²SCAN, HSE06 and DD-RSH-CAM agree that this defect can turn positive (a donor level), and that it is stable at a charge of +2, +1 and 0. A level counts here however deep it is, and needn't dope the crystal. Further charges may be stable in r²SCAN. The one level that can be compared is (+2/+1): r²SCAN, HSE06 and DD-RSH-CAM put it 55%, 61% and 61% of the way up their gaps, and differ by 6% of the gap. Levels that aren't settled in r²SCAN, HSE06 or DD-RSH-CAM are left out of this comparison, and the functionals may differ more on those. These results aren't independent: each hybrid starts from r²SCAN's structures and spins and tries no other charge, and r²SCAN takes HSE06's band edges.", "Across a series of dopants on C's site in this crystal, r²SCAN, HSE06 and DD-RSH-CAM only partly agree on the trend of the levels that all three give as values. Among 7 dopants, 14 pairs of those levels have the same charges and lie at least 5% of the gap apart in some functional, and all three put 10 of these pairs in the same order. That leaves out any level that one of them doesn't settle, on which they may agree less. On whether a dopant can turn positive, negative, both or neither anywhere in the gap, they agree for 7 of the 7 whose stable charges all three give."]}, "run_times": {"this_property": ["Our DFT code, r²SCAN single point (2 atoms, 432 k-points): 3 s on 4 vCPUs (AMD EPYC).", "Our DFT code, HSE06 single point with band energies (2 atoms, 432 k-points, bands at 1 k-point): 4 s on 16 vCPUs (AMD EPYC).", "Our DFT code, r²SCAN single point with band energies (2 atoms, 10×10×10 k-mesh, bands at 4 k-points): 3 s on 4 vCPUs (AMD EPYC).", "Our DFT code, r²SCAN DFPT Γ-point phonons, permittivity and Born charges with their ground state (2 atoms, 432 k-points, further k-points of its own for the field's response): 5 s on 4 vCPUs (AMD EPYC).", "pydefect, finite-size charge corrections, 35 runs: 1 to 4 s each on 4 vCPUs (AMD EPYC), summing to 81 s.", "Its runs, timed or not, include those on the perfect crystal, and any on an element, but not those behind its hull of competing phases."]}}